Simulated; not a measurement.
{"property": "adsorption energy beyond DFT", "adsorbate": "RuCp2", "adsorbate_name": "bis(cyclopentadienyl)ruthenium", "adsorbate_formula": "C10H10Ru", "surface": "bare monoclinic HfO₂(-111)", "series": ["Adsorption of compounds of Ru on bare monoclinic HfO₂(-111), changing the ligands", "Adsorption of the compounds MCp2 on bare monoclinic HfO₂(-111), changing the central atom M", "Adsorption of RuCp2 on bare oxides, changing the oxide", "Adsorption of RuCp2 on bare HfO₂, changing its form and face", "Adsorption of RuCp2 on monoclinic HfO₂(-111), changing how the surface is ended"], "definition": "The energy of the slab with one adsorbate, less those of the relaxed clean slab and the free adsorbate, so that a negative one means binding. It has no zero-point, thermal or spin–orbit term.", "slab": "The slab was cut from the bulk crystal, with 3 trilayers, of which the lowest is held. Its back is bare and relaxed. Its cell has 72 O and 36 Hf, and one adsorbate on one side, which is 0.76 per nm².", "structures": "A value beyond DFT is from single points on r²SCAN+rVV10's lattice and structures, and not at its own minimum. The structure with the adsorbate is the lowest found in which it stays whole, from poses that learned potentials proposed. Its C is near enough to the surface's Hf for a long or partial bond.", "methods": {"RPA": "Exact exchange and the RPA's correlation on PBEsol's orbitals, with PAW, cutoffs of 570 eV for the orbitals and 200 eV for the response, and the DFT code's own corrections for that cutoff and for the mesh. It takes the whole slab, without spin, in a cell 26 Å high, with the Γ point, and the free adsorbate in a box. rSE adds renormalised single excitations.", "the functionals": "Plane-wave PAW DFT, with a dipole correction and Gaussian smearing of 0.01 eV, extrapolated to none. r²SCAN+rVV10 relaxed the slabs at a cutoff of 570 eV with the Γ point. rev-vdW-DF2, RPBE-D3, HSE06-D3 and ωB97M-V are self-consistent single points on those structures, at 510 eV (570 for ωB97M-V). D3 is the dftd3 library's, with zero damping for RPBE and Becke–Johnson damping for HSE06. The free adsorbate is in a box, at Γ, relaxed from a conformer that the learned potential OrbMol chose. The DFT code's cutoffs are the middle of a smooth edge, and its single points have its search for lower electronic states. The slab's runs have no spin, and that with the adsorbate was tested for a magnetic state."}, "known_errors": {"beyond DFT": "This sort of face and adsorbate is unchecked against measurements. Against 13 measured energies of small molecules on bare TiO₂, RPA+rSE erred by 0.23 eV (29%) on average, nearly all by binding too strongly, which missed our marks; RPA erred by 0.06 eV (8%) on average, which met our marks; r²SCAN+rVV10 erred by 0.14 eV (18%) in the same cases. rSE can overshoot in bonds to a metal with an empty d shell. In 76 adsorptions on covalent faces, mostly weak ones (with a median of 0.4 eV), correcting a cluster to CCSD(T) moved RPA+rSE by 0.03 eV (6%) on average, and the RPA alone lay 0.09 eV (17%) from the result. In tests of convergence alone, a finer mesh or a higher response cutoff moved the RPA by 0.01 eV (1%) on average.", "the functionals": "Against 25 measured energies of small molecules on bare MgO, TiO₂ and ZnO, r²SCAN+rVV10 passed our check. It missed them by 0.12 eV on average (20% of their mean), always binding too strongly, and changes between like cases by 0.08 eV (23%). The other methods' errors in the energies were 9% in rev-vdW-DF2, 17% in RPBE-D3, 24% in HSE06-D3 and 19% in ωB97M-V. None of those adsorbates had Ru, so this case counts as unchecked. In 76 adsorptions of molecules on silicon and, less often, its oxide and nitride, mostly weak ones, the mean differences from our values corrected to CCSD(T) were 8% (0.05 eV) for r²SCAN+rVV10, 10% for rev-vdW-DF2, 12% for ωB97M-V, 15% for RPBE-D3 and 17% for HSE06-D3. In 70 random cases, two searches that were at least as thorough as this one differed by over 0.05 eV in five (by up to 1.2 eV, or about 50%), and in a sixth only one of them found a minimum with the molecule whole. So a lower structure is missed in a few per cent or more. In 25 cases, 1.3 to 2 times the area moved the energy by 0.02 eV on average (1%), and 0.19 at most. In 27 cases on nine crystalline faces, a slab half as thick again moved it by 0.01 eV on average (1%) and 0.08 at most, but on rutile TiO₂(110) the thickness moved it by up to 0.3 eV (12%)."}, "adsorption_energy_eV": {"RPA+rSE": -0.94, "RPA": -0.73, "r²SCAN+rVV10": -0.94, "rev-vdW-DF2": -0.72, "RPBE-D3": -0.76, "HSE06-D3": -1.04, "ωB97M-V": -1.02}, "agreement": "All the methods agree on the sign.", "parts_of_RPA+rSE_eV": {"without_correlation": 0.67, "RPA_correlation": -1.4, "single_excitations": -0.21}, "structure": {"about": "In Å, from the slab's nearest atom, with z along the outward normal.", "cell_ang": [[11.87, 0.0, 0.0], [-4.945, 11.033, 0.0], [0.0, 0.0, 30.0]], "adsorbate": ["Ru 0.03 -3.43 3.52", "C 0.62 -4.61 1.79", "C 0.67 -3.21 1.46", "C -0.66 -2.67 1.60", "C -1.52 -3.75 2.02", "C -0.72 -4.93 2.14", "H 1.46 -5.29 1.77", "H 1.54 -2.62 1.22", "H -0.93 -1.64 1.42", "H -2.58 -3.68 2.21", "H -1.07 -5.92 2.41", "C 1.33 -2.35 4.89", "C 1.35 -3.74 5.22", "C 0.02 -4.12 5.58", "C -0.82 -2.96 5.47", "C 0.00 -1.87 5.04", "H 2.18 -1.77 4.57", "H 2.21 -4.39 5.21", "H -0.30 -5.10 5.89", "H -1.88 -2.92 5.67", "H -0.34 -0.86 4.86"], "nearest_atoms_of_the_slab": ["O 0.00 0.00 0.00", "O -2.72 -0.94 -0.53", "O 2.95 -0.88 -0.43", "O -0.65 -7.31 0.02", "O 2.93 -4.66 -0.55", "O -3.32 -4.58 -0.43", "O -0.13 -2.42 -1.33", "Hf 1.02 -4.23 -1.40", "Hf -2.12 -3.02 -1.14", "O -0.91 -4.77 -1.01", "Hf 1.10 -0.78 -1.45", "Hf 4.11 -2.77 -0.89", "O 2.26 -2.68 -2.12", "Hf -1.50 0.92 -0.90", "Hf -2.17 -6.44 -0.90", "O 2.29 -8.23 -0.43", "O 1.45 -6.23 -1.92", "Hf 3.49 -6.69 -1.15"]}, "run_times": ["the RPA on PBEsol's orbitals, in the DFT code (129 atoms): 95 s on one H100.", "the RPA on PBEsol's orbitals, in the DFT code (108 atoms): 90 s on one H200.", "the RPA on PBEsol's orbitals, for the free adsorbate, in the DFT code (21 atoms): 56 s on one H200."]}